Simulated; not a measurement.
{"formula": "BiInS3", "space_group": "P2_1/m", "property": "orbital make-up of the electronic states", "method": {"name": "r²SCAN+rVV10, with Löwdin's projections of the states", "program": "our DFT code", "known_error": "In our tests on 61 crystals, our DFT code and VASP agreed within 0.05 eV on a centre and 1 point on a share nine times in ten, but another choice of orbitals often changes a share by 10 to 60% of itself, and typically moves a centre by 0.1 eV, or by 0.3 for an early metal's d and 0.7 for a metal's p."}, "notes": ["Our DFT code projects the states on free atoms' orbitals, made orthogonal by Löwdin's method, and our own script averages over energy, so counts and shares are approximate.", "A shell's centre is the mean energy of the middle 80% of its filled states, over all its element's atoms, and its marks are the means around their 10% and 90% points. Its count includes its share of the bonds, so a formally empty shell has one too.", "Energies are from the valence-band top, and states are counted down to −17 eV. A shell may have gaps between its marks, so its centre is a mean and needn't be a level. Weight in a distant band can pull a mark far out, and the centre too.", "The shares of the highest filled and the lowest empty state are means over any states that are degenerate with them. Those within 0.3 eV can differ, since a flatter band nearby can outweigh that state.", "The rest of the states lies in shells that aren't named, such as most elements' outer s, or in no orbital, as between the atoms.", "These states are calculated without spin–orbit coupling, which would split Bi 6p and In 5p.", "The remaining notes are on the crystal's structure and ground state.", "Without spin–orbit coupling, the gap in r²SCAN+rVV10 of a compound of Pb, Bi or Po can be far wider than the real one, as it is in PbTe and Bi₂Te₃.", "With spin–orbit coupling a gap in r²SCAN+rVV10 is usually too narrow, so it needn't be nearer the real one than the gap without."], "caution": "The crystal's structure or ground state is in some doubt; see the notes after the results.", "structure": {"cell": {"a": 6.535, "b": 3.887, "c": 9.791, "beta": 92.66}, "sites": [["Bi", "2e", 0.1092, 0.25, 0.3512], ["In", "2e", 0.7436, 0.25, 0.9946], ["S", "2e", 0.0713, 0.25, 0.851], ["S", "2e", 0.4269, 0.25, 0.1474], ["S", "2e", 0.748, 0.25, 0.4799]], "relaxed_in": "r²SCAN+rVV10", "starting_structure": "a calculated one from the Materials Project"}, "values": {"filled_shells": {"Bi 6s": {"electrons_per_atom": 1.9, "centre_eV": -9.88, "lower_mark_eV": -13.7, "upper_mark_eV": -2.7}, "Bi 6p": {"electrons_per_atom": 2.2, "centre_eV": null, "lower_mark_eV": null, "upper_mark_eV": -1.8}, "In 5s": {"electrons_per_atom": 0.9, "centre_eV": -5.91, "lower_mark_eV": -12.7, "upper_mark_eV": -3.4}, "In 5p": {"electrons_per_atom": 1.6, "centre_eV": null, "lower_mark_eV": null, "upper_mark_eV": -1.6}, "S 3p": {"electrons_per_atom": 4.6, "centre_eV": -2.24, "lower_mark_eV": -5.0, "upper_mark_eV": -0.6}}, "shares_within_0.3_eV_of_the_valence_band_top_percent": {"S 3p": 84, "Bi 6s": 11, "Bi 6p": 2, "In 5p": 1, "the rest": 2}, "shares_within_0.3_eV_of_the_conduction_band_bottom_percent": {"Bi 6p": 30, "S 3p": 30, "In 5s": 25, "Bi 6s": 2, "In 5p": 1, "the rest": 12}, "shares_of_the_highest_filled_state_percent": {"S 3p": 86, "Bi 6s": 11, "Bi 6p": 1, "the rest": 2}, "shares_of_the_lowest_empty_state_percent": {"Bi 6p": 34, "In 5s": 25, "S 3p": 25, "Bi 6s": 2, "the rest": 14}}, "ground_state": {"method": "r²SCAN+rVV10", "program": "our DFT code", "energy_above_hull_meV_per_atom": 29, "magnetic_order": "none"}, "notes_on_the_results": {"notes": ["Part of Bi 6p lies far down, among the s bands, which pull its lower mark down to −12.1 eV, and can pull its centre too, which comes out at −4.25 eV, so neither is given as a value.", "Part of In 5p lies far down, among the s bands, which pull its lower mark down to −13.0 eV, and can pull its centre too, which comes out at −6.18 eV, so neither is given as a value.", "The remaining notes are on the crystal's structure and ground state.", "The crystal lies 29 meV per atom above another structure of this formula, one built by analogy with a form of InSbS₃, in space group Pnma."]}, "run_times": {"this_property": ["Our DFT code, r²SCAN+rVV10 single point with density of states (10 atoms, 84 k-points, 756-point k-mesh for the density of states): 24 s on 16 vCPUs (AMD EPYC)."]}}